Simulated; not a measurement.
{"formula": "YGaO3", "space_group": "Pnma", "property": "point defect", "of": {"defect": "interstitial Y"}, "method": {"name": "HSE06 supercell at one k-point, with the atoms held where r²SCAN left them after a search in PBEsol, and corrected for its size", "program": "VASP 6.6.1, with our DFT code for the band gap and the permittivities, and pydefect 0.10.1 for the correction", "known_error": "This sort of defect wasn't checked systematically, but donors' levels deeper than 0.1 eV were 0.3 eV from measured ones on average, and anion vacancies' 0.5 eV."}, "notes": ["Charges from +3 to +1 were calculated, in a supercell of 80 atoms whose images lie 10.5 Å apart. There, at one mean-value k-point, away from Γ, VASP relaxed eight defect structures with PBEsol, and then, with r²SCAN, the best at each charge that the defect held. A relaxation stops, often at its first step in the second functional, once it is predicted to gain under 4 meV more in the first or 8 meV in the second, and that gain is counted. One that runs out of steps may have up to 50 meV left. The size correction (after Kumagai and Oba) uses a static permittivity of 17.5 to 19.9 by axis.", "Only its likeliest places were calculated, so a lower one may have been missed. Only the nearest neighbours are listed, so longer bonds may be left out.", "The remaining notes are on the crystal's structure and ground state.", "The gap in r²SCAN is typically 20 to 30% too narrow, by our tests."], "caution": "Some of these results are doubtful; see the notes after them.", "structure": {"cell": {"a": 5.536, "b": 7.545, "c": 5.256}, "sites": [["Y", "4c", 0.0671, 0.25, 0.4821], ["Ga", "4a", 0, 0, 0], ["O", "4c", 0.4651, 0.25, 0.6057], ["O", "8d", 0.197, 0.5543, 0.6952]], "relaxed_in": "r²SCAN", "starting_structure": "a calculated one from the Materials Cloud three-dimensional crystals database, as copied in the data set Massive Atomic Diversity"}, "values": {"host_band_gap_eV": 5.82, "stable_charges": null, "transition_levels": [{"charges": "+3/+1", "above_valence_band_eV": 4.19, "below_conduction_band_eV": 1.63}, {"charges": "+1/0", "above_valence_band_eV": null, "below_conduction_band_eV": null}]}, "ground_state": {"method": "r²SCAN", "program": "our DFT code", "energy_above_hull_meV_per_atom": 31, "magnetic_order": "none"}, "notes_on_the_results": {"notes": ["VASP then ran HSE06 on three of the defect's structures and on the perfect cell, with the atoms held. Those are the states that were stable in r²SCAN or might become so, and the hybrid hasn't tested any other charge. The valence-band top is the perfect cell's highest level, moved by r²SCAN's step from its k-point to the true top, and the gap of 5.8 eV is HSE06's by our DFT code.", "The study in r²SCAN has these doubts. No charge more negative than +1 was calculated. The defect may rearrange again to take more carriers, so which of those are stable isn't known. The hybrid ran only on its structures, so a level beside a charge of 0 isn't settled here either.", "As the Fermi level rises through the gap, the defect's charge seems to go from +3 to +1, then 0. (+3/+1) lies 4.19 eV above the valence-band top and 1.63 eV below the conduction-band bottom. It takes more than one electron at once, but there the charge +2 lies 0.07 eV higher, so near that a negative U isn't shown. (+1/0) isn't settled: at a charge of 0, its electron might trap itself in so polar a crystal, and no distortion that would trap it was calculated. It isn't known whether the defect can turn negative.", "Counting from the valence-band top, the study from r²SCAN's energies, in the same gap, has (+3/+1) at 4.22 eV; (+1/0) not settled. Not all of that study's levels are settled.", "At a charge of +3, it has 6 O at 2.02 to 2.37 Å, and one Y atom has moved 0.9 Å away from it. At a charge of +1, it has 5 O at 2.05 to 2.28 Å, and one O atom has moved 0.9 Å away from it.", "HSE06 often makes so wide a gap too narrow, by a few tenths of an eV or, in the widest, by over 2 eV, so levels may lie further from one edge or both than is given, and one just inside the true gap may be missed."]}, "run_times": {"this_property": ["Our DFT code, r²SCAN single point (20 atoms, 54 k-points): 10 s on 4 vCPUs (AMD EPYC).", "Our DFT code, HSE06 single point with band energies (20 atoms, 24 k-points, bands at 2 k-points): 43 s on 16 vCPUs (AMD EPYC).", "Our DFT code, r²SCAN single point with band energies (20 atoms, 96 k-points, bands at 4 k-points): 16 s on 4 vCPUs (AMD EPYC).", "Our DFT code, r²SCAN DFPT Γ-point phonons, permittivity and Born charges with their ground state (20 atoms, 54 k-points, further k-points of its own for the field's response): 30 s on 16 vCPUs (AMD EPYC).", "pydefect, finite-size charge corrections, 14 runs: 2 to 3 s each on 4 vCPUs, summing to 38 s.", "Its runs, timed or not, include those on the perfect crystal, and the semilocal search for the defect's structures."]}}